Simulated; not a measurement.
{"formula": "HfNb2In", "space_group": "P4/mmm", "property": "orbital make-up of the electronic states", "method": {"name": "r²SCAN, with Löwdin's projections of the states", "program": "our DFT code", "known_error": "In our tests on 61 crystals, our DFT code and VASP agreed within 0.05 eV on a centre and 1 point on a share nine times in ten, but another choice of orbitals often changes a share by 10 to 60% of itself, and typically moves a centre by 0.1 eV, or by 0.3 for an early metal's d and 0.7 for a metal's p."}, "notes": ["Our DFT code projects the states on free atoms' orbitals, made orthogonal by Löwdin's method, and our own script averages over energy, so counts and shares are approximate.", "A shell's centre is the mean energy of the middle 80% of its filled states, over all its element's atoms, and its marks are the means around their 10% and 90% points. Its count includes its share of the bonds, so a formally empty shell has one too.", "Energies are from the Fermi level, and states are counted down to −17 eV. A shell may have gaps between its marks, so its centre is a mean and needn't be a level. Weight in a distant band can pull a mark far out, and the centre too.", "Densities of states are of both spins, and are converged to about 5%, except beside narrow peaks and in dips. Those at the Fermi level are averaged over about 0.1 eV, so beside a steep edge they take in its tail.", "The rest of the states lies in shells that aren't named, such as most elements' outer s, or in no orbital, as between the atoms. Most metals' empty p shells aren't projected on, so their neighbours' counts and shares take in part of that weight.", "These states are calculated without spin–orbit coupling, which would split Hf 5d and In 5p."], "structure": {"cell": {"a": 4.106, "c": 4.643}, "sites": [["Hf", "1a", 0, 0, 0], ["Nb", "2e", 0, 0.5, 0.5], ["In", "1c", 0.5, 0.5, 0]], "relaxed_in": "r²SCAN", "starting_structure": "a calculated one from the Alexandria database"}, "values": {"filled_shells": {"Hf 5d": {"electrons_per_atom": 3.0, "centre_eV": -1.82, "lower_mark_eV": -4.7, "upper_mark_eV": -0.4}, "Nb 4d": {"electrons_per_atom": 4.3, "centre_eV": -1.64, "lower_mark_eV": -3.7, "upper_mark_eV": -0.4}, "In 5s": {"electrons_per_atom": 1.0, "centre_eV": -6.57, "lower_mark_eV": -7.8, "upper_mark_eV": -4.3}, "In 5p": {"electrons_per_atom": 2.4, "centre_eV": -2.62, "lower_mark_eV": -4.8, "upper_mark_eV": -0.8}}, "states_at_the_fermi_level_per_eV_per_atom": 0.97, "mean_states_per_eV_per_atom_in_ranges_from_the_fermi_level": {"−1.5 to 0 eV": 1.02, "−0.3 to 0 eV": 0.86, "0 to 0.3 eV": 0.8, "0 to 1.5 eV": 0.61}, "shares_at_the_fermi_level_percent": {"Nb 4d": 62, "Hf 5d": 24, "In 5p": 7, "In 5s": 1, "the rest": 6}, "states_at_the_fermi_level_per_eV_per_atom_of_its_element": {"Hf 5d": 0.93, "Nb 4d": 1.2, "In 5s": 0.029, "In 5p": 0.29}}, "ground_state": {"method": "r²SCAN", "program": "our DFT code", "energy_above_hull_meV_per_atom": 47, "magnetic_order": "none"}, "notes_on_the_results": {"notes": ["Within 1.5 eV of the Fermi level the density of states, per eV and atom and averaged over about 0.1 eV, is highest (1.17) at −1.45 eV. It stays above half of that from −2.53 to +0.58 eV, which reaches beyond those 1.5 eV. Within 1.5 eV of the Fermi level it is lowest (0.46) at +0.80 eV."]}, "run_times": {"this_property": ["Our DFT code, r²SCAN single point with density of states (4 atoms, 648 k-points, 3,584-point k-mesh for the density of states): 29 s on 4 vCPUs (AMD EPYC)."]}}